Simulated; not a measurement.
{"formula": "In2GaTe4", "space_group": "I-42m", "property": "electric field gradients and quadrupole couplings", "method": {"name": "r²SCAN+rVV10", "program": "dft", "known_error": "In our tests on 74 crystals, 83 quadrupole couplings of various elements lay typically 10% from the measured ones, and within 25% four times in five, though small ones can be far off."}, "notes": ["The gradients are for atoms at rest. Vzz is the tensor's principal value of largest size. A coupling is the size of eQVzz/h, for the isotope's tabulated quadrupole moment Q (Stone, IAEA, INDC(NDS)-0833, 2021).", "Spin–orbit coupling is left out, which can move the gradients at and beside In and Te. In our tests it moved some heavy elements' by next to nothing, and Bi's in Bi₂Se₃ by over half."], "caution": "Some of these results are doubtful; see the notes after them.", "structure": {"cell": {"a": 6.957, "c": 10}, "sites": [["In", "4d", 0, 0.5, 0.25], ["Ga", "2a", 0, 0, 0], ["Te", "8i", 0.2481, 0.2481, 0.0997]], "relaxed_in": "r²SCAN+rVV10", "starting_structure": "a calculated one from the Alexandria database"}, "values": {"sites": {"In": {"Vzz_1e21_V_per_m2": 3.26, "asymmetry": 0.0, "isotope": "115In", "quadrupole_coupling_size_MHz": 60.8, "highest_NQR_line_MHz": 10.1}, "Ga": {"Vzz_1e21_V_per_m2": 5.15, "asymmetry": 0.0, "Vzz_axis": "along c", "isotope": "69Ga", "quadrupole_coupling_size_MHz": 21.3, "highest_NQR_line_MHz": 10.6}, "Te": {"Vzz_1e21_V_per_m2": -26.6, "asymmetry": 0.4}}}, "ground_state": {"method": "r²SCAN+rVV10", "program": "dft", "energy_above_hull_meV_per_atom": 100, "magnetic_order": "none"}, "notes_on_the_results": {"notes": ["By Löwdin's projections, Ga's p orbital along the axis of Vzz holds 0.59 electrons, and the two across it 0.66 each on average. These counts move charge from anions to cations, so they compare only between sites with like neighbours, and to about 0.03 electron. In our tests an imbalance of under 0.2 electron followed the gradient poorly.", "At In and Te, a coarser mesh of k-points may change the gradient by up to a quarter, or by 0.04 × 10²¹ V/m² where it is small."]}, "run_times": {"this_property": ["r²SCAN+rVV10 single point with electric field gradients, 2 runs (7 atoms): 12 s (9×9×9 k-mesh) and 21 s (1,600 k-points) on 16 vCPUs (AMD EPYC).", "r²SCAN+rVV10 single point (7 atoms, 392 k-points): 52 s on 4 vCPUs (AMD EPYC).", "Together these used 12 vCPU-minutes."]}}